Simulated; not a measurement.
{"formula": "Mg2VO4", "space_group": "I4_1/amd", "property": "barrier to an ion's migration", "of": {"ion": "O", "charge": -2, "mechanism": "vacancy", "path": "the easiest"}, "method": {"name": "r²SCAN+U (U = 1 eV on V) in a supercell, on paths from nudged elastic bands in the learned potential PET-OMat", "program": "The DFT code, with UPET 0.3.1 and ASE 3.30 for the paths", "known_error": "For doubly charged ions in magnets we have compared only two barriers with measurements, and r²SCAN+U was within the measured range for Co in CoO, and 0.4 eV above it for Ni in NiO, where half of that came from a saddle that ended in a higher electronic state."}, "notes": ["The search ran in the learned potential PET-OMat, in a supercell of 56 atoms that repeats every 8.3 Å, with the crystal's lattice held. The vacancy is made by removing O²⁻, against a uniform background charge.", "The remaining notes are on the crystal's structure and ground state.", "A real form can lie above another if it is made at high pressure or temperature. DFT can also misrank two forms, as r²SCAN puts rutile above anatase, and hcp Co above bcc.", "r²SCAN+U can choose the wrong magnetic order, or give one to a crystal that really has none.", "A U can give moments to a compound with one d electron that really has none, as it does the metal SrVO₃, and VO₂, whose ions really pair."], "caution": "The crystal's structure or ground state is in some doubt; see the notes after the results.", "values": {"barrier_eV": null}, "structure": {"origin_choice": 2, "cell": {"a": 5.84, "c": 8.467}, "sites": [["Mg", "8c", 0, 0, 0], ["V", "4b", 0, 0.25, 0.375], ["O", "16h", 0, 0.0018, 0.2454]], "relaxed_in": "r²SCAN+U (U = 1 eV on V)", "starting_structure": "a calculated one from the Materials Project"}, "ground_state": {"method": "r²SCAN+U", "program": "dft", "energy_above_hull_meV_per_atom": 43, "magnetic_order": "ferromagnetic", "kind_of_order_is_decided_in_this_method": false}, "notes_on_the_results": {"notes": ["No barrier is given, since with the charge of O as a simple ion, the vacancy's supercell has no gap left, so either that isn't its charge or the supercell is too small.", "Energies are counted from the vacancy's lowest form, and the potential's values, in the same supercell, are in brackets. Those values and all of the potential's other figures below come from structures that the potential relaxed and DFT didn't. The hop calculated in r²SCAN+U is one of 2.92 Å along a, with its saddle at 0.78 eV (0.80).", "The potential's own energies, on structures that it relaxed and DFT didn't, give 0.80 eV in this supercell. Taken as they stand, DFT's give a path along a, or along a like direction in a separate row at 0.78 eV. That figure fails a check, so it may be far off, and doesn't count as a value.", "In the supercell the potential has 0.80 eV for the saddle that limits its own easiest path, and on the same structures, with no atom moved, a second potential, MACE-MPA-0, has 0.70 eV.", "The remaining notes are on the crystal's structure and ground state.", "Another structure of this formula, one built by analogy in space group Imma, lies 29 meV per atom below the crystal.", "The magnetic order is undecided, since the lowest states are too close to rank with confidence.", "The gap depends on the order: in r²SCAN+U and on the same k-points, another state, with opposed spins and no net moment, has a gap that is 0.11 eV wider."]}, "run_times": {"this_property": ["The learned potential PET-OMat, relaxations and nudged elastic bands for a vacancy's hops, then single points of the smaller cell in MACE-MPA-0 (55 atoms, at least 6 paths, minima and saddles relaxed again with 223 atoms): 8.0 min on 16 vCPUs (AMD EPYC).", "The learned potential PET-OMat, finite-difference Hessian to precondition DFT's steps, 2 runs (55 atoms): 33 to 37 s each on 4 vCPUs (Intel Xeon).", "r²SCAN+U single point, 12 runs (55 atoms, 8 k-points, spin-polarised, charged cell): 21 to 59 s each on 16 vCPUs (AMD EPYC), summing to 7.8 min.", "Together these used 4.3 vCPU-hours."]}}